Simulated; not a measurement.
{"material": "amorphous Zr₁O₁.₄₅N₀.₃₆ on 4H-SiC", "family": "amorphous insulators on GaN and silicon carbide", "design": {"channel": "4H-SiC", "host": "Zr", "guest": null, "share": 0.5, "nitrogen": 0.2}, "what": "one periodic stack of amorphous Zr₁O₁.₄₅N₀.₃₆ and 4H-SiC(0001), with two interfaces", "formula": "Zr34C120H24N14O59Si120", "method": "Quenched from the melt with the learned potential PET-MAD, and partly relaxed in r²SCAN with the channel's inner planes held. The barriers use this stack's line-up, HSE06 edges for the channel, and dielectric-dependent PBE0 edges for the vibrating glass. The channel is two mirrored halves, whose backs are capped with hydrogen and face each other across a gap.", "check_against_measurements": {"summary": "Barriers for holes were compared with 18 photoemission values from three groups, mostly of simple oxides on GaN. A change of insulator within one group's values was 0.63 eV off, against 1.03 eV for predicting no change, but among the metal oxides alone it was hardly better than predicting no change. Barriers for electrons failed the same check (1.6 eV off, no better than no change), and oxynitrides, the interface's own dipole and the other properties are unchecked.", "properties": {"barrier for holes": {"bar": "missed, with an error in a change of 0.63 eV, where 0.5 was allowed and predicting no change gives 1.03", "least_change_taken_as_resolved": "0.65 eV"}}, "failed": {"barrier for electrons": "an error in a change of 1.63 eV, against a bar of 0.50 and 1.60 for predicting no change"}}, "known_limit": "Against 12 measured cases on GaN and SiC, ten of this method's conduction edges were within about 0.8 eV, as often high as low. MgO's was about 3 eV too low, and that of an oxide of Al and Ti 1.5 eV too high. So a change in the barrier for electrons between insulators was no better than predicting none.", "caveats": ["By our own rule, a cell is partly crystallised if its cations' strongest Bragg peak is over half a perfect crystal's. Glassy ones have 0.15 to 0.4 of it, and some lie between.", "The hybrid's gaps of these glasses can miss those of real films by about 2 eV either way. Silica's is 9.9 eV against a measured 8.9 (Afanas'ev and Stesmans, 2000), and MgO's barriers on GaN are 2.3 eV for holes and 0.1 for electrons, against a measured 1.2 and 2.8 (Supardan and colleagues, 2019)."], "quench_ps": 13.8, "partly_crystallised": false, "strongest_bragg_peak_of_the_cations": 0.372, "barriers_ev": {"electrons": -0.132, "holes": 1.133}, "r2scan_gap_at_one_k_point_ev": 2.265, "largest_force_left_ev_angstrom": 0.095, "structure_from_learned_potential": {"lattice_angstrom": [[9.228, 5.328, 0.0], [-9.228, 5.328, 0.0], [0.0, 0.0, 43.994]], "sites_fractional": [["Si", 0.0043, 0.4991, 0.6223], ["Si", 0.1664, 0.8371, 0.6245], ["Si", 0.9988, 0.0004, 0.6221], ["Si", 0.1673, 0.3342, 0.6244], ["Si", 0.3321, 0.67, 0.6221], ["Si", 0.3359, 0.1712, 0.6253], ["Si", 0.496, 0.5007, 0.6231], ["Si", 0.6634, 0.8297, 0.6237], ["Si", 0.5034, 0.0011, 0.6238], ["Si", 0.6654, 0.3354, 0.6243], ["Si", 0.8342, 0.667, 0.6221], ["Si", 0.8371, 0.1678, 0.6245], ["C", 0.1658, 0.6699, 0.6089], ["C", 0.3353, 0.0029, 0.6099], ["C", 0.1675, 0.1677, 0.6098], ["C", 0.331, 0.5007, 0.6089], ["C", 0.5008, 0.8342, 0.6084], ["C", 0.4999, 0.3358, 0.6092], ["C", 0.666, 0.6654, 0.6094], ["C", 0.831, 0.9989, 0.6093], ["C", 0.6702, 0.1699, 0.6102], ["C", 0.835, 0.5002, 0.6092], ["C", 0.9993, 0.8342, 0.6087], ["C", 0.0015, 0.3318, 0.609], ["Si", 0.1665, 0.6677, 0.5658], ["Si", 0.3337, 0.0007, 0.5665], ["Si", 0.1672, 0.167, 0.5662], ["Si", 0.3326, 0.4996, 0.5658], ["Si", 0.5002, 0.8337, 0.5657], ["Si", 0.4998, 0.3333, 0.5661], ["Si", 0.6663, 0.6663, 0.5658], ["Si", 0.8325, 0.9999, 0.5659], ["Si", 0.6674, 0.1674, 0.5664], ["Si", 0.8334, 0.4998, 0.5659], ["Si", 0.0001, 0.8335, 0.5656], ["Si", 0.0001, 0.3326, 0.5659], ["C", 0.1667, 0.5, 0.5515], ["C", 0.3333, 0.8333, 0.5515], ["C", 0.1667, 1.0, 0.5515], ["C", 0.3333, 0.3333, 0.5515], ["C", 0.5, 0.6667, 0.5515], ["C", 0.5, 0.1667, 0.5515], ["C", 0.6667, 0.5, 0.5515], ["C", 0.8333, 0.8333, 0.5515], ["C", 0.6667, 1.0, 0.5515], ["C", 0.8333, 0.3333, 0.5515], ["C", 0.0, 0.6667, 0.5515], ["C", 0.0, 0.1667, 0.5515], ["Si", 0.1667, 0.5, 0.5084], ["Si", 0.3333, 0.8333, 0.5084], ["Si", 0.1667, 1.0, 0.5084], ["Si", 0.3333, 0.3333, 0.5084], ["Si", 0.5, 0.6667, 0.5084], ["Si", 0.5, 0.1667, 0.5084], ["Si", 0.6667, 0.5, 0.5084], ["Si", 0.8333, 0.8333, 0.5084], ["Si", 0.6667, 1.0, 0.5084], ["Si", 0.8333, 0.3333, 0.5084], ["Si", 0.0, 0.6667, 0.5084], ["Si", 0.0, 0.1667, 0.5084], ["C", 0.1667, 0.6667, 0.4941], ["C", 0.3333, 0.0, 0.4941], ["C", 0.1667, 0.1667, 0.4941], ["C", 0.3333, 0.5, 0.4941], ["C", 0.5, 0.8333, 0.4941], ["C", 0.5, 0.3333, 0.4941], ["C", 0.6667, 0.6667, 0.4941], ["C", 0.8333, 0.0, 0.4941], ["C", 0.6667, 0.1667, 0.4941], ["C", 0.8333, 0.5, 0.4941], ["C", 0.0, 0.8333, 0.4941], ["C", 0.0, 0.3333, 0.4941], ["Si", 0.1667, 0.6667, 0.4512], ["Si", 0.3333, 0.0, 0.4512], ["Si", 0.1667, 0.1667, 0.4512], ["Si", 0.3333, 0.5, 0.4512], ["Si", 0.5, 0.8333, 0.4512], ["Si", 0.5, 0.3333, 0.4512], ["Si", 0.6667, 0.6667, 0.4512], ["Si", 0.8333, 0.0, 0.4512], ["Si", 0.6667, 0.1667, 0.4512], ["Si", 0.8333, 0.5, 0.4512], ["Si", 0.0, 0.8333, 0.4512], ["Si", 0.0, 0.3333, 0.4512], ["C", 1.0, 0.5, 0.437], ["C", 0.1667, 0.8333, 0.437], ["C", 0.0, 0.0, 0.437], ["C", 0.1667, 0.3333, 0.437], ["C", 0.3333, 0.6667, 0.437], ["C", 0.3333, 0.1667, 0.437], ["C", 0.5, 0.5, 0.437], ["C", 0.6667, 0.8333, 0.437], ["C", 0.5, 1.0, 0.437], ["C", 0.6667, 0.3333, 0.437], ["C", 0.8333, 0.6667, 0.437], ["C", 0.8333, 0.1667, 0.437], ["Si", 1.0, 0.5, 0.394], ["Si", 0.1667, 0.8333, 0.394], ["Si", 0.0, 0.0, 0.394], ["Si", 0.1667, 0.3333, 0.394], ["Si", 0.3333, 0.6667, 0.394], ["Si", 0.3333, 0.1667, 0.394], ["Si", 0.5, 0.5, 0.394], ["Si", 0.6667, 0.8333, 0.394], ["Si", 0.5, 1.0, 0.394], ["Si", 0.6667, 0.3333, 0.394], ["Si", 0.8333, 0.6667, 0.394], ["Si", 0.8333, 0.1667, 0.394], ["C", 0.1667, 0.6667, 0.3796], ["C", 0.3333, 0.0, 0.3796], ["C", 0.1667, 0.1667, 0.3796], ["C", 0.3333, 0.5, 0.3796], ["C", 0.5, 0.8333, 0.3796], ["C", 0.5, 0.3333, 0.3796], ["C", 0.6667, 0.6667, 0.3796], ["C", 0.8333, 0.0, 0.3796], ["C", 0.6667, 0.1667, 0.3796], ["C", 0.8333, 0.5, 0.3796], ["C", 0.0, 0.8333, 0.3796], ["C", 0.0, 0.3333, 0.3796], ["H", 0.1667, 0.6667, 0.3553], ["H", 0.3333, 0.0, 0.3553], ["H", 0.1667, 0.1667, 0.3553], ["H", 0.3333, 0.5, 0.3553], ["H", 0.5, 0.8333, 0.3553], ["H", 0.5, 0.3333, 0.3553], ["H", 0.6667, 0.6667, 0.3553], ["H", 0.8333, 0.0, 0.3553], ["H", 0.6667, 0.1667, 0.3553], ["H", 0.8333, 0.5, 0.3553], ["H", 0.0, 0.8333, 0.3553], ["H", 0.0, 0.3333, 0.3553], ["Si", 0.003, 0.5027, 0.9998], ["Si", 0.1678, 0.836, 0.001], ["Si", 0.0066, 0.0046, 0.0024], ["Si", 0.1706, 0.3371, 0.9986], ["Si", 0.3354, 0.6708, 0.9999], ["Si", 0.3358, 0.1708, 0.0001], ["Si", 0.5014, 0.5065, 0.9987], ["Si", 0.6741, 0.8418, 0.9996], ["Si", 0.5002, 0.006, 0.0034], ["Si", 0.6663, 0.3395, 0.9998], ["Si", 0.836, 0.6721, 0.9994], ["Si", 0.8365, 0.1754, 0.0002], ["C", 0.1689, 0.6692, 0.0143], ["C", 0.3325, 0.0038, 0.0153], ["C", 0.1714, 0.1724, 0.0146], ["C", 0.3351, 0.5044, 0.0136], ["C", 0.5031, 0.8375, 0.014], ["C", 0.5005, 0.3387, 0.0139], ["C", 0.6692, 0.6716, 0.0135], ["C", 0.8382, 0.0072, 0.0143], ["C", 0.6684, 0.1732, 0.0146], ["C", 0.8354, 0.5042, 0.0132], ["C", 0.0008, 0.8345, 0.0151], ["C", 0.0045, 0.338, 0.0143], ["Si", 0.167, 0.6666, 0.0572], ["Si", 0.3327, 0.0007, 0.0578], ["Si", 0.1678, 0.1682, 0.0574], ["Si", 0.3334, 0.5005, 0.0568], ["Si", 0.5005, 0.8334, 0.0573], ["Si", 0.4999, 0.3344, 0.057], ["Si", 0.667, 0.6673, 0.0568], ["Si", 0.834, 0.0013, 0.0573], ["Si", 0.6674, 0.1683, 0.0575], ["Si", 0.8336, 0.5007, 0.0568], ["Si", 0.9997, 0.8329, 0.0576], ["Si", 0.0012, 0.3343, 0.0571], ["C", 0.1667, 0.5, 0.0714], ["C", 0.3333, 0.8333, 0.0714], ["C", 0.1667, 1.0, 0.0714], ["C", 0.3333, 0.3333, 0.0714], ["C", 0.5, 0.6667, 0.0714], ["C", 0.5, 0.1667, 0.0714], ["C", 0.6667, 0.5, 0.0714], ["C", 0.8333, 0.8333, 0.0714], ["C", 0.6667, 1.0, 0.0714], ["C", 0.8333, 0.3333, 0.0714], ["C", 0.0, 0.6667, 0.0714], ["C", 0.0, 0.1667, 0.0714], ["Si", 0.1667, 0.5, 0.1145], ["Si", 0.3333, 0.8333, 0.1145], ["Si", 0.1667, 1.0, 0.1145], ["Si", 0.3333, 0.3333, 0.1145], ["Si", 0.5, 0.6667, 0.1145], ["Si", 0.5, 0.1667, 0.1145], ["Si", 0.6667, 0.5, 0.1145], ["Si", 0.8333, 0.8333, 0.1145], ["Si", 0.6667, 1.0, 0.1145], ["Si", 0.8333, 0.3333, 0.1145], ["Si", 0.0, 0.6667, 0.1145], ["Si", 0.0, 0.1667, 0.1145], ["C", 0.1667, 0.6667, 0.1288], ["C", 0.3333, 0.0, 0.1288], ["C", 0.1667, 0.1667, 0.1288], ["C", 0.3333, 0.5, 0.1288], ["C", 0.5, 0.8333, 0.1288], ["C", 0.5, 0.3333, 0.1288], ["C", 0.6667, 0.6667, 0.1288], ["C", 0.8333, 0.0, 0.1288], ["C", 0.6667, 0.1667, 0.1288], ["C", 0.8333, 0.5, 0.1288], ["C", 0.0, 0.8333, 0.1288], ["C", 0.0, 0.3333, 0.1288], ["Si", 0.1667, 0.6667, 0.1717], ["Si", 0.3333, 0.0, 0.1717], ["Si", 0.1667, 0.1667, 0.1717], ["Si", 0.3333, 0.5, 0.1717], ["Si", 0.5, 0.8333, 0.1717], ["Si", 0.5, 0.3333, 0.1717], ["Si", 0.6667, 0.6667, 0.1717], ["Si", 0.8333, 0.0, 0.1717], ["Si", 0.6667, 0.1667, 0.1717], ["Si", 0.8333, 0.5, 0.1717], ["Si", 0.0, 0.8333, 0.1717], ["Si", 0.0, 0.3333, 0.1717], ["C", 1.0, 0.5, 0.1859], ["C", 0.1667, 0.8333, 0.1859], ["C", 0.0, 0.0, 0.1859], ["C", 0.1667, 0.3333, 0.1859], ["C", 0.3333, 0.6667, 0.1859], ["C", 0.3333, 0.1667, 0.1859], ["C", 0.5, 0.5, 0.1859], ["C", 0.6667, 0.8333, 0.1859], ["C", 0.5, 1.0, 0.1859], ["C", 0.6667, 0.3333, 0.1859], ["C", 0.8333, 0.6667, 0.1859], ["C", 0.8333, 0.1667, 0.1859], ["Si", 1.0, 0.5, 0.2289], ["Si", 0.1667, 0.8333, 0.2289], ["Si", 0.0, 0.0, 0.2289], ["Si", 0.1667, 0.3333, 0.2289], ["Si", 0.3333, 0.6667, 0.2289], ["Si", 0.3333, 0.1667, 0.2289], ["Si", 0.5, 0.5, 0.2289], ["Si", 0.6667, 0.8333, 0.2289], ["Si", 0.5, 1.0, 0.2289], ["Si", 0.6667, 0.3333, 0.2289], ["Si", 0.8333, 0.6667, 0.2289], ["Si", 0.8333, 0.1667, 0.2289], ["C", 0.1667, 0.6667, 0.2433], ["C", 0.3333, 0.0, 0.2433], ["C", 0.1667, 0.1667, 0.2433], ["C", 0.3333, 0.5, 0.2433], ["C", 0.5, 0.8333, 0.2433], ["C", 0.5, 0.3333, 0.2433], ["C", 0.6667, 0.6667, 0.2433], ["C", 0.8333, 0.0, 0.2433], ["C", 0.6667, 0.1667, 0.2433], ["C", 0.8333, 0.5, 0.2433], ["C", 0.0, 0.8333, 0.2433], ["C", 0.0, 0.3333, 0.2433], ["H", 0.1667, 0.6667, 0.2676], ["H", 0.3333, 0.0, 0.2676], ["H", 0.1667, 0.1667, 0.2676], ["H", 0.3333, 0.5, 0.2676], ["H", 0.5, 0.8333, 0.2676], ["H", 0.5, 0.3333, 0.2676], ["H", 0.6667, 0.6667, 0.2676], ["H", 0.8333, 0.0, 0.2676], ["H", 0.6667, 0.1667, 0.2676], ["H", 0.8333, 0.5, 0.2676], ["H", 0.0, 0.8333, 0.2676], ["H", 0.0, 0.3333, 0.2676], ["Zr", 0.8448, 0.1163, 0.7539], ["O", 0.845, 0.6693, 0.6609], ["O", 0.0592, 0.9339, 0.9059], ["N", 0.3486, 0.1868, 0.6647], ["O", 0.8254, 0.8893, 0.8468], ["Zr", 0.4034, 0.61, 0.6931], ["O", 0.2589, 0.8226, 0.898], ["O", 0.1655, 0.8294, 0.9642], ["O", 0.2092, 0.1298, 0.8485], ["Zr", 0.0509, 0.1681, 0.6929], ["O", 0.7593, 0.7257, 0.9053], ["O", 0.8816, 0.3299, 0.7552], ["O", 0.3328, 0.7175, 0.7836], ["O", 0.917, 0.3144, 0.8903], ["Zr", 0.1429, 0.2104, 0.8105], ["O", 0.4557, 0.7191, 0.9048], ["O", 0.642, 0.0537, 0.8474], ["O", 0.1737, 0.4109, 0.7964], ["O", 0.2109, 0.6309, 0.8415], ["O", 0.3279, 0.9112, 0.7265], ["O", 0.0517, 0.7822, 0.8447], ["O", 0.0484, 0.597, 0.7788], ["N", 0.6686, 0.3553, 0.6636], ["Zr", 0.8598, 0.5036, 0.6829], ["O", 0.6847, 0.5597, 0.8463], ["O", 0.8403, 0.1988, 0.9636], ["O", 0.3455, 0.1359, 0.903], ["O", 0.0051, 0.4858, 0.6597], ["Zr", 0.0252, 0.5225, 0.8694], ["Zr", 0.7203, 0.5299, 0.9256], ["Zr", 0.6391, 0.6868, 0.7468], ["Zr", 0.1778, 0.1528, 0.9295], ["O", 0.4931, 0.0115, 0.9659], ["Zr", 0.7163, 0.2439, 0.8712], ["O", 0.519, 0.7737, 0.8375], ["Zr", 0.1987, 0.9563, 0.8716], ["O", 0.5013, 0.5148, 0.9615], ["O", 0.1622, 0.3275, 0.6623], ["Zr", 0.2603, 0.0415, 0.7517], ["N", 0.6516, 0.082, 0.7864], ["Zr", 0.5096, 0.1601, 0.9324], ["N", 0.5145, 0.001, 0.6628], ["Zr", 0.6565, 0.2631, 0.7486], ["O", 0.9574, 0.1061, 0.9206], ["O", 0.9907, 0.9966, 0.6602], ["Zr", 0.8465, 0.732, 0.8627], ["O", 0.507, 0.5178, 0.719], ["Zr", 0.5228, 0.8651, 0.9395], ["N", 0.9321, 0.1048, 0.7981], ["Zr", 0.4897, 0.9108, 0.7551], ["Zr", 0.4534, 0.8636, 0.8713], ["O", 0.3822, 0.4191, 0.8335], ["N", 0.5694, 0.2984, 0.7871], ["O", 0.7426, 0.4509, 0.7239], ["O", 0.0089, 0.5041, 0.9622], ["Zr", 0.927, 0.6638, 0.7539], ["Zr", 0.9951, 0.8433, 0.6895], ["O", 0.6536, 0.3438, 0.9624], ["Zr", 0.5163, 0.1164, 0.8127], ["O", 0.3295, 0.6697, 0.6591], ["O", 0.8594, 0.0223, 0.7133], ["Zr", 0.1078, 0.6848, 0.9302], ["Zr", 0.8655, 0.8973, 0.9333], ["O", 0.8514, 0.4119, 0.8448], ["O", 0.3446, 0.6816, 0.9618], ["O", 0.8484, 0.1576, 0.6627], ["O", 0.2482, 0.1854, 0.7787], ["O", 0.3391, 0.1654, 0.9622], ["N", 0.9288, 0.6024, 0.9013], ["Zr", 0.3491, 0.0047, 0.6842], ["O", 0.2451, 0.551, 0.7232], ["N", 0.2415, 0.3247, 0.9011], ["O", 0.5345, 0.2491, 0.8518], ["N", 0.5617, 0.0253, 0.9067], ["O", 0.5387, 0.7868, 0.7193], ["O", 0.4491, 0.1981, 0.7242], ["O", 0.6623, 0.3269, 0.9073], ["O", 0.0077, 0.6727, 0.7121], ["Zr", 0.5853, 0.4731, 0.8066], ["O", 0.4818, 0.5027, 0.661], ["Zr", 0.6746, 0.9902, 0.6873], ["O", 0.063, 0.2613, 0.7345], ["N", 0.1597, 0.8512, 0.6635], ["Zr", 0.4016, 0.3234, 0.8724], ["O", 0.1518, 0.5297, 0.9123], ["O", 0.079, 0.8531, 0.7735], ["N", 0.1783, 0.3345, 0.9592], ["O", 0.4939, 0.5761, 0.784], ["Zr", 0.5077, 0.3546, 0.6895], ["Zr", 0.3551, 0.5075, 0.9271], ["O", 0.7506, 0.6194, 0.7792], ["Zr", 0.1948, 0.7861, 0.8036], ["N", 0.6465, 0.0801, 0.7277], ["Zr", 0.3599, 0.5959, 0.8155], ["O", 0.6533, 0.819, 0.6612], ["O", 0.8365, 0.679, 0.9613], ["N", 0.3571, 0.9746, 0.784], ["O", 0.8363, 0.7656, 0.7278], ["N", 0.6899, 0.8624, 0.9605], ["O", 0.3469, 0.9362, 0.8428], ["Zr", 0.1085, 0.4573, 0.7567], ["O", 0.5206, 0.4724, 0.9051], ["Zr", 0.9983, 0.314, 0.9327], ["Zr", 0.7313, 0.9618, 0.8157], ["O", 0.6737, 0.867, 0.7719], ["O", 0.1314, 0.0311, 0.7134], ["O", 0.024, 0.9995, 0.9656]]}, "structure_after_r2scan": {"lattice_angstrom": [[9.228, 5.328, 0.0], [-9.228, 5.328, 0.0], [0.0, 0.0, 43.994]], "sites_fractional": [["Si", 0.0026, 0.497, 0.6217], ["Si", 0.1628, 0.8335, 0.6244], ["Si", 0.9977, 0.999, 0.622], ["Si", 0.1656, 0.3318, 0.6245], ["Si", 0.3323, 0.6677, 0.6221], ["Si", 0.3332, 0.1674, 0.625], ["Si", 0.495, 0.4979, 0.6231], ["Si", 0.6642, 0.8287, 0.6226], ["Si", 0.5011, 0.998, 0.6232], ["Si", 0.6642, 0.3333, 0.6236], ["Si", 0.8323, 0.6638, 0.6218], ["Si", 0.8332, 0.1655, 0.6233], ["C", 0.1655, 0.6677, 0.6089], ["C", 0.3327, 0.9997, 0.6097], ["C", 0.1661, 0.1661, 0.6096], ["C", 0.3299, 0.4983, 0.6089], ["C", 0.5, 0.8319, 0.6081], ["C", 0.4979, 0.3331, 0.6089], ["C", 0.6647, 0.6626, 0.6091], ["C", 0.831, 0.9981, 0.6086], ["C", 0.6671, 0.1674, 0.6093], ["C", 0.834, 0.4984, 0.6086], ["C", 0.997, 0.8322, 0.6085], ["C", 0.0003, 0.33, 0.6088], ["Si", 0.1666, 0.6674, 0.5659], ["Si", 0.3332, 0.0, 0.5664], ["Si", 0.167, 0.1669, 0.5662], ["Si", 0.3323, 0.4991, 0.5659], ["Si", 0.5, 0.8332, 0.5656], ["Si", 0.4994, 0.3329, 0.5661], ["Si", 0.6661, 0.6657, 0.5658], ["Si", 0.8327, 0.9997, 0.5658], ["Si", 0.6668, 0.1669, 0.5661], ["Si", 0.8332, 0.4995, 0.5657], ["Si", 0.9996, 0.8331, 0.5656], ["Si", 0.0002, 0.3323, 0.5658], ["C", 0.1667, 0.5, 0.5515], ["C", 0.3333, 0.8333, 0.5515], ["C", 0.1667, 1.0, 0.5515], ["C", 0.3333, 0.3333, 0.5515], ["C", 0.5, 0.6667, 0.5515], ["C", 0.5, 0.1667, 0.5515], ["C", 0.6667, 0.5, 0.5515], ["C", 0.8333, 0.8333, 0.5515], ["C", 0.6667, 1.0, 0.5515], ["C", 0.8333, 0.3333, 0.5515], ["C", 0.0, 0.6667, 0.5515], ["C", 0.0, 0.1667, 0.5515], ["Si", 0.1667, 0.5, 0.5084], ["Si", 0.3333, 0.8333, 0.5084], ["Si", 0.1667, 1.0, 0.5084], ["Si", 0.3333, 0.3333, 0.5084], ["Si", 0.5, 0.6667, 0.5084], ["Si", 0.5, 0.1667, 0.5084], ["Si", 0.6667, 0.5, 0.5084], ["Si", 0.8333, 0.8333, 0.5084], ["Si", 0.6667, 1.0, 0.5084], ["Si", 0.8333, 0.3333, 0.5084], ["Si", 0.0, 0.6667, 0.5084], ["Si", 0.0, 0.1667, 0.5084], ["C", 0.1667, 0.6667, 0.4941], ["C", 0.3333, 0.0, 0.4941], ["C", 0.1667, 0.1667, 0.4941], ["C", 0.3333, 0.5, 0.4941], ["C", 0.5, 0.8333, 0.4941], ["C", 0.5, 0.3333, 0.4941], ["C", 0.6667, 0.6667, 0.4941], ["C", 0.8333, 0.0, 0.4941], ["C", 0.6667, 0.1667, 0.4941], ["C", 0.8333, 0.5, 0.4941], ["C", 0.0, 0.8333, 0.4941], ["C", 0.0, 0.3333, 0.4941], ["Si", 0.1667, 0.6667, 0.4512], ["Si", 0.3333, 0.0, 0.4512], ["Si", 0.1667, 0.1667, 0.4512], ["Si", 0.3333, 0.5, 0.4512], ["Si", 0.5, 0.8333, 0.4512], ["Si", 0.5, 0.3333, 0.4512], ["Si", 0.6667, 0.6667, 0.4512], ["Si", 0.8333, 0.0, 0.4512], ["Si", 0.6667, 0.1667, 0.4512], ["Si", 0.8333, 0.5, 0.4512], ["Si", 0.0, 0.8333, 0.4512], ["Si", 0.0, 0.3333, 0.4512], ["C", 1.0, 0.5, 0.437], ["C", 0.1667, 0.8333, 0.437], ["C", 0.0, 0.0, 0.437], ["C", 0.1667, 0.3333, 0.437], ["C", 0.3333, 0.6667, 0.437], ["C", 0.3333, 0.1667, 0.437], ["C", 0.5, 0.5, 0.437], ["C", 0.6667, 0.8333, 0.437], ["C", 0.5, 1.0, 0.437], ["C", 0.6667, 0.3333, 0.437], ["C", 0.8333, 0.6667, 0.437], ["C", 0.8333, 0.1667, 0.437], ["Si", 1.0, 0.5, 0.394], ["Si", 0.1667, 0.8333, 0.394], ["Si", 0.0, 0.0, 0.394], ["Si", 0.1667, 0.3333, 0.394], ["Si", 0.3333, 0.6667, 0.394], ["Si", 0.3333, 0.1667, 0.394], ["Si", 0.5, 0.5, 0.394], ["Si", 0.6667, 0.8333, 0.394], ["Si", 0.5, 1.0, 0.394], ["Si", 0.6667, 0.3333, 0.394], ["Si", 0.8333, 0.6667, 0.394], ["Si", 0.8333, 0.1667, 0.394], ["C", 0.1667, 0.6667, 0.3796], ["C", 0.3333, 0.0, 0.3796], ["C", 0.1667, 0.1667, 0.3796], ["C", 0.3333, 0.5, 0.3796], ["C", 0.5, 0.8333, 0.3796], ["C", 0.5, 0.3333, 0.3796], ["C", 0.6667, 0.6667, 0.3796], ["C", 0.8333, 0.0, 0.3796], ["C", 0.6667, 0.1667, 0.3796], ["C", 0.8333, 0.5, 0.3796], ["C", 0.0, 0.8333, 0.3796], ["C", 0.0, 0.3333, 0.3796], ["H", 0.1667, 0.6667, 0.3553], ["H", 0.3333, 0.0, 0.3553], ["H", 0.1667, 0.1667, 0.3553], ["H", 0.3333, 0.5, 0.3553], ["H", 0.5, 0.8333, 0.3553], ["H", 0.5, 0.3333, 0.3553], ["H", 0.6667, 0.6667, 0.3553], ["H", 0.8333, 0.0, 0.3553], ["H", 0.6667, 0.1667, 0.3553], ["H", 0.8333, 0.5, 0.3553], ["H", 0.0, 0.8333, 0.3553], ["H", 0.0, 0.3333, 0.3553], ["Si", 0.0008, 0.4986, 0.9996], ["Si", 0.1662, 0.8321, 0.0001], ["Si", 0.0048, 0.0007, 0.0021], ["Si", 0.1689, 0.3326, 0.998], ["Si", 0.333, 0.6665, 0.9997], ["Si", 0.3342, 0.1669, 0.9998], ["Si", 0.5006, 0.503, 0.9983], ["Si", 0.6723, 0.8384, 0.9992], ["Si", 0.4989, 0.0024, 0.0031], ["Si", 0.6648, 0.3356, 0.9993], ["Si", 0.8343, 0.6688, 0.9992], ["Si", 0.834, 0.1709, 0.0001], ["C", 0.167, 0.666, 0.014], ["C", 0.3313, 0.0002, 0.0149], ["C", 0.1699, 0.1687, 0.0143], ["C", 0.334, 0.5009, 0.0132], ["C", 0.5014, 0.8342, 0.0138], ["C", 0.4994, 0.3356, 0.0136], ["C", 0.6678, 0.6685, 0.0133], ["C", 0.8369, 0.004, 0.0141], ["C", 0.6667, 0.1698, 0.0145], ["C", 0.8338, 0.501, 0.0129], ["C", 0.9999, 0.8315, 0.0148], ["C", 0.0028, 0.3345, 0.014], ["Si", 0.1666, 0.6661, 0.0571], ["Si", 0.3323, 1.0, 0.0576], ["Si", 0.1676, 0.1676, 0.0572], ["Si", 0.3331, 0.4998, 0.0566], ["Si", 0.5002, 0.8328, 0.0572], ["Si", 0.4996, 0.3338, 0.0568], ["Si", 0.6668, 0.6669, 0.0567], ["Si", 0.8338, 0.0007, 0.0571], ["Si", 0.667, 0.1678, 0.0574], ["Si", 0.8332, 0.5001, 0.0567], ["Si", 0.9996, 0.8322, 0.0574], ["Si", 0.001, 0.3336, 0.0569], ["C", 0.1667, 0.5, 0.0714], ["C", 0.3333, 0.8333, 0.0714], ["C", 0.1667, 1.0, 0.0714], ["C", 0.3333, 0.3333, 0.0714], ["C", 0.5, 0.6667, 0.0714], ["C", 0.5, 0.1667, 0.0714], ["C", 0.6667, 0.5, 0.0714], ["C", 0.8333, 0.8333, 0.0714], ["C", 0.6667, 1.0, 0.0714], ["C", 0.8333, 0.3333, 0.0714], ["C", 0.0, 0.6667, 0.0714], ["C", 0.0, 0.1667, 0.0714], ["Si", 0.1667, 0.5, 0.1145], ["Si", 0.3333, 0.8333, 0.1145], ["Si", 0.1667, 1.0, 0.1145], ["Si", 0.3333, 0.3333, 0.1145], ["Si", 0.5, 0.6667, 0.1145], ["Si", 0.5, 0.1667, 0.1145], ["Si", 0.6667, 0.5, 0.1145], ["Si", 0.8333, 0.8333, 0.1145], ["Si", 0.6667, 1.0, 0.1145], ["Si", 0.8333, 0.3333, 0.1145], ["Si", 0.0, 0.6667, 0.1145], ["Si", 0.0, 0.1667, 0.1145], ["C", 0.1667, 0.6667, 0.1288], ["C", 0.3333, 0.0, 0.1288], ["C", 0.1667, 0.1667, 0.1288], ["C", 0.3333, 0.5, 0.1288], ["C", 0.5, 0.8333, 0.1288], ["C", 0.5, 0.3333, 0.1288], ["C", 0.6667, 0.6667, 0.1288], ["C", 0.8333, 0.0, 0.1288], ["C", 0.6667, 0.1667, 0.1288], ["C", 0.8333, 0.5, 0.1288], ["C", 0.0, 0.8333, 0.1288], ["C", 0.0, 0.3333, 0.1288], ["Si", 0.1667, 0.6667, 0.1717], ["Si", 0.3333, 0.0, 0.1717], ["Si", 0.1667, 0.1667, 0.1717], ["Si", 0.3333, 0.5, 0.1717], ["Si", 0.5, 0.8333, 0.1717], ["Si", 0.5, 0.3333, 0.1717], ["Si", 0.6667, 0.6667, 0.1717], ["Si", 0.8333, 0.0, 0.1717], ["Si", 0.6667, 0.1667, 0.1717], ["Si", 0.8333, 0.5, 0.1717], ["Si", 0.0, 0.8333, 0.1717], ["Si", 0.0, 0.3333, 0.1717], ["C", 1.0, 0.5, 0.1859], ["C", 0.1667, 0.8333, 0.1859], ["C", 0.0, 0.0, 0.1859], ["C", 0.1667, 0.3333, 0.1859], ["C", 0.3333, 0.6667, 0.1859], ["C", 0.3333, 0.1667, 0.1859], ["C", 0.5, 0.5, 0.1859], ["C", 0.6667, 0.8333, 0.1859], ["C", 0.5, 1.0, 0.1859], ["C", 0.6667, 0.3333, 0.1859], ["C", 0.8333, 0.6667, 0.1859], ["C", 0.8333, 0.1667, 0.1859], ["Si", 1.0, 0.5, 0.2289], ["Si", 0.1667, 0.8333, 0.2289], ["Si", 0.0, 0.0, 0.2289], ["Si", 0.1667, 0.3333, 0.2289], ["Si", 0.3333, 0.6667, 0.2289], ["Si", 0.3333, 0.1667, 0.2289], ["Si", 0.5, 0.5, 0.2289], ["Si", 0.6667, 0.8333, 0.2289], ["Si", 0.5, 1.0, 0.2289], ["Si", 0.6667, 0.3333, 0.2289], ["Si", 0.8333, 0.6667, 0.2289], ["Si", 0.8333, 0.1667, 0.2289], ["C", 0.1667, 0.6667, 0.2433], ["C", 0.3333, 0.0, 0.2433], ["C", 0.1667, 0.1667, 0.2433], ["C", 0.3333, 0.5, 0.2433], ["C", 0.5, 0.8333, 0.2433], ["C", 0.5, 0.3333, 0.2433], ["C", 0.6667, 0.6667, 0.2433], ["C", 0.8333, 0.0, 0.2433], ["C", 0.6667, 0.1667, 0.2433], ["C", 0.8333, 0.5, 0.2433], ["C", 0.0, 0.8333, 0.2433], ["C", 0.0, 0.3333, 0.2433], ["H", 0.1667, 0.6667, 0.2676], ["H", 0.3333, 0.0, 0.2676], ["H", 0.1667, 0.1667, 0.2676], ["H", 0.3333, 0.5, 0.2676], ["H", 0.5, 0.8333, 0.2676], ["H", 0.5, 0.3333, 0.2676], ["H", 0.6667, 0.6667, 0.2676], ["H", 0.8333, 0.0, 0.2676], ["H", 0.6667, 0.1667, 0.2676], ["H", 0.8333, 0.5, 0.2676], ["H", 0.0, 0.8333, 0.2676], ["H", 0.0, 0.3333, 0.2676], ["Zr", 0.8419, 0.0915, 0.753], ["O", 0.8416, 0.6607, 0.6603], ["O", 0.0493, 0.9184, 0.9055], ["N", 0.3402, 0.1762, 0.6645], ["O", 0.8135, 0.8699, 0.8467], ["Zr", 0.3751, 0.5782, 0.6932], ["O", 0.247, 0.8017, 0.8971], ["O", 0.1636, 0.8229, 0.9632], ["O", 0.201, 0.1102, 0.8487], ["Zr", 0.0684, 0.1627, 0.6944], ["O", 0.7501, 0.7133, 0.9055], ["O", 0.8745, 0.3012, 0.7542], ["O", 0.3041, 0.6707, 0.7811], ["O", 0.903, 0.2962, 0.8911], ["Zr", 0.1288, 0.1812, 0.8112], ["O", 0.4506, 0.7087, 0.9045], ["O", 0.635, 0.0369, 0.8468], ["O", 0.1589, 0.3805, 0.7981], ["O", 0.1938, 0.6079, 0.84], ["O", 0.3245, 0.8917, 0.7259], ["O", 0.0409, 0.764, 0.8441], ["O", 0.0263, 0.5708, 0.7781], ["N", 0.6666, 0.3519, 0.6626], ["Zr", 0.8575, 0.4928, 0.6833], ["O", 0.6834, 0.5455, 0.8446], ["O", 0.833, 0.1885, 0.9634], ["O", 0.3356, 0.1185, 0.9027], ["O", 0.0034, 0.4848, 0.6589], ["Zr", 0.0133, 0.5042, 0.8698], ["Zr", 0.7069, 0.5177, 0.9264], ["Zr", 0.6158, 0.6533, 0.7469], ["Zr", 0.1702, 0.1391, 0.9293], ["O", 0.4925, 0.0047, 0.9655], ["Zr", 0.7039, 0.225, 0.8714], ["O", 0.5023, 0.7552, 0.8358], ["Zr", 0.1879, 0.9366, 0.8714], ["O", 0.5018, 0.5086, 0.9608], ["O", 0.1639, 0.3254, 0.6628], ["Zr", 0.2576, 0.0187, 0.7527], ["N", 0.6434, 0.059, 0.7851], ["Zr", 0.502, 0.1502, 0.9328], ["N", 0.5091, 0.9947, 0.6621], ["Zr", 0.6528, 0.2392, 0.7483], ["O", 0.9531, 0.0949, 0.9203], ["O", 0.9931, 0.9966, 0.66], ["Zr", 0.8375, 0.7149, 0.8632], ["O", 0.4792, 0.4842, 0.719], ["Zr", 0.5158, 0.854, 0.9395], ["N", 0.9198, 0.0721, 0.7965], ["Zr", 0.4809, 0.8826, 0.7547], ["Zr", 0.445, 0.8475, 0.8709], ["O", 0.3754, 0.3983, 0.8343], ["N", 0.5521, 0.2664, 0.7851], ["O", 0.7423, 0.4315, 0.7244], ["O", 0.0042, 0.4949, 0.9619], ["Zr", 0.9126, 0.6467, 0.7534], ["Zr", 0.9802, 0.8326, 0.6895], ["O", 0.6521, 0.337, 0.9616], ["Zr", 0.5071, 0.0909, 0.812], ["O", 0.333, 0.6666, 0.659], ["O", 0.866, 0.0143, 0.7103], ["Zr", 0.0983, 0.6718, 0.9303], ["Zr", 0.8597, 0.8839, 0.9336], ["O", 0.8439, 0.3893, 0.8444], ["O", 0.3391, 0.6723, 0.9614], ["O", 0.835, 0.1556, 0.6611], ["O", 0.2368, 0.1568, 0.7798], ["O", 0.3365, 0.1596, 0.9618], ["N", 0.9166, 0.5867, 0.9012], ["Zr", 0.3407, 0.9887, 0.6846], ["O", 0.211, 0.5213, 0.7212], ["N", 0.2361, 0.3116, 0.9007], ["O", 0.529, 0.2378, 0.8488], ["N", 0.5523, 0.0143, 0.9059], ["O", 0.515, 0.751, 0.7195], ["O", 0.4456, 0.1763, 0.7229], ["O", 0.6411, 0.3145, 0.9053], ["O", 0.9983, 0.6672, 0.7115], ["Zr", 0.5707, 0.4401, 0.8071], ["O", 0.4798, 0.4935, 0.6608], ["Zr", 0.6763, 0.9866, 0.6852], ["O", 0.0636, 0.2401, 0.7363], ["N", 0.1516, 0.8456, 0.6631], ["Zr", 0.3975, 0.3066, 0.8734], ["O", 0.1429, 0.5148, 0.9117], ["O", 0.0719, 0.8326, 0.7728], ["N", 0.1747, 0.3261, 0.9584], ["O", 0.4771, 0.5431, 0.7843], ["Zr", 0.5012, 0.3385, 0.6891], ["Zr", 0.3477, 0.4957, 0.9269], ["O", 0.73, 0.5842, 0.7777], ["Zr", 0.178, 0.7545, 0.8034], ["N", 0.6403, 0.054, 0.7274], ["Zr", 0.3463, 0.5682, 0.8156], ["O", 0.6617, 0.822, 0.6598], ["O", 0.8339, 0.6745, 0.961], ["N", 0.3479, 0.9387, 0.7839], ["O", 0.814, 0.742, 0.727], ["N", 0.6846, 0.8538, 0.9599], ["O", 0.3378, 0.9195, 0.8431], ["Zr", 0.099, 0.4374, 0.7584], ["O", 0.5135, 0.4665, 0.9042], ["Zr", 0.9905, 0.3013, 0.9331], ["Zr", 0.719, 0.9374, 0.815], ["O", 0.6564, 0.8363, 0.7717], ["O", 0.1328, 0.0142, 0.7137], ["O", 0.0209, 0.9934, 0.9653]]}, "definitions": "The barrier for holes is the channel's valence edge less the insulator's, and that for electrons is the insulator's conduction edge less the channel's. By our own rule, the glass's valence edge passes over one filled level for every 20 anions, which in oxides usually puts it 0.2 to 0.7 eV under the highest, and with nitrogen can put it further. Its conduction edge passes over up to as many empty levels that are spread over fewer than ten atoms.", "run_times": ["r²SCAN and HSE06 on the channel's crystal (8 atoms): 8 s on 16 vCPUs (Intel Xeon).", "melt, quench and vibrations of the glass with PET-MAD, 6 runs (101 atoms): 2,112 to 2,162 s each on 4 vCPUs (AMD EPYC).", "r²SCAN relaxation of the glass in the DFT code, 6 runs (101 atoms): 88 to 740 s each on 16 vCPUs (AMD EPYC).", "levels of the glass in the DFT code, once with HSE06 and twice with dielectric-dependent PBE0, 6 runs (101 atoms): 194 to 850 s each on 16 vCPUs (AMD EPYC, Intel Xeon).", "melt and quench of the insulator on the channel with PET-MAD, 10 runs (275 atoms): 688 to 2,676 s each on 16 vCPUs (AMD EPYC, Intel Xeon).", "r²SCAN relaxation of the stack in the DFT code, 10 runs (371 atoms): 179 to 554 s each on 16 vCPUs (AMD EPYC, Intel Xeon)."]}